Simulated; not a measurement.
{"subject": "a clean grain boundary", "material": "Re (hcp)", "boundary": "(30-32)[1-210] symmetric tilt boundary", "method": "Plane-wave PAW DFT in our DFT code, at 0 K, without vibrations or spin–orbit coupling. The cell is a periodic bicrystal of 64 atoms, with two equivalent boundaries about 12 Å apart. r²SCAN relaxed its atoms (to 0.01 eV/Å, from a shaken start in place of the program's test for saddles) and its third vector, with the other two held at r²SCAN's bulk lattice. The boundary's energy is the bicrystal's excess over the perfect crystal, on the same k-points in the plane. The work of separation is the energy to part one boundary into two faces in the same repeat, so it has no plastic work and no larger reconstruction. The faces are as the cut leaves them, and may keep part of the boundary. r²SCAN relaxed the faces on a coarser mesh, and their energy is on the bicrystal's. The values in PBEsol and RPBE are single points on r²SCAN's structures, scaled evenly to each method's own bulk volume. The bicrystal's mesh has 96 k-points, a Gaussian smearing of 0.15 eV is extrapolated to none, and the smooth cutoff's middle is 450 eV in r²SCAN, 450 eV in PBEsol and 450 eV in RPBE. The search for lower electronic states was on for these energies.", "search": "Potentials only proposed the structures. 692 trials, many with annealing, varied the grains' slide and the boundary's number of atoms, in repeats of up to 2 coincidence cells. Most ran on the learned potential NEP89, and the learned potential PET-MAD ranked the best. The first two searches, which were independent, ended on the same energy. r²SCAN relaxed 3 candidates, and this is the lowest that ended soundly, or the simplest within 0.003 J/m² plus 0.7% of it. The cut is the weakest that the potential found among 56 flat and wavy ones, with the two weakest compared in r²SCAN.", "lab_check": "This sort missed its lab check, of clean boundaries in metals. The median of three of our higher-energy boundaries stood for a polycrystal. The energies were measured hot, and ours are at 0 K. Works of separation are unchecked.", "our_tests": "These are of samples from all our crystals. Of 62 boundaries searched again, about three times as long and from other seeds, 4 fell by 3 to 5% in energy and no other by over 1%. In 30, grains 1.7 times as thick changed the energy by 1.3% on average (at most 6.5%), and the excess volume by 0.03 Å (10% of its mean). Relaxing 13 again, with no symmetry and the program's own tolerances and test for saddles, left 12 within 0.5%, while one grain of the other transformed. On six, VASP's r²SCAN was within 3% of our DFT code's in the work of separation, and in the energy within 4%, or 0.003 J/m² for a twin of 0.02.", "geometry": {"relation": "The upper grain is the lower one turned by 180° about the boundary's normal.", "disorientation_deg": 39, "lower_grain's_directions": {"x": "[1-210]", "y": "[10-1-3]"}, "r²SCAN_lattice_constants_A": [2.758, 2.758, 4.462], "in_series": ["symmetric tilt about [1-210], at 141° (the tilt angle, which is 0° on (0001))", "twins by 180° about the boundary's normal"]}, "boundary_energy_J_m2": {"r²SCAN": 1.307, "PBEsol": 1.413, "RPBE": 1.259}, "work_of_separation_J_m2": {"r²SCAN": 5.68, "PBEsol": 5.91, "RPBE": 4.9}, "agreement": "The methods agree on the sign of the boundary's energy, and span 12% of r²SCAN's value. The methods agree on the sign of the work of separation, and span 18% of r²SCAN's value.", "r²SCAN_plain_faces": {"about": "r²SCAN relaxed the perfect crystal's slab, 14 Å thick or more and in its smallest repeat, at the flat cut on this plane that the potential found weakest. Where the grains' planes differ, it's the mean of their two slabs. The work to those faces is the work of that cleaving less the boundary's energy.", "work_of_cleaving_the_perfect_crystal_J_m2": 6.98, "work_of_separation_to_those_faces_J_m2": 5.68}, "r²SCAN_form": {"about": "A bond joins atoms within 3.32 Å. An atom is disturbed if its nearest shells, of twelve or more atoms, lie, as a root mean square, over a tenth of the shortest bond from their places in either grain. A hole's radius is the distance from its middle to the nearest nucleus. Counts are for one boundary.", "excess_volume_A3_per_A2": 0.15, "repeat_in_coincidence_cells": 1, "repeat's_area_A2": 39.2, "the_boundary's_plane_is": "a glide plane", "disturbed_atoms_per_nm2": 30.6, "net_bonds_missing_per_nm2": 5.1, "bonds_cut_in_separation_per_nm2": 48.5, "shortest_distances_A": {"bicrystal": {"Re–Re": 2.45}, "bulk": {"Re–Re": 2.74}}, "roomiest_hole's_radius_A": {"bicrystal": 2.15, "bulk": 1.94}}, "r²SCAN_sites": {"about": "The 10 most disturbed of the boundary's unlike sites, and then the bulk's.", "columns": ["element", "height_over_the_boundary_A", "in_each_repeat", "bonds", "shortest_bond_A", "mean_bond_A", "voronoi_volume_A3", "bader_charge_e"], "rows": [["Re", 0.76, 2, 13, 2.69, 2.82, 15.2, -0.02], ["Re", 2.25, 2, 12, 2.69, 2.78, 15.4, 0.01], ["Re", 0.68, 2, 12, 2.67, 2.81, 15.8, 0.05], ["Re", 1.48, 2, 11, 2.66, 2.75, 15.4, 0.0], ["Re", 2.54, 2, 11, 2.45, 2.7, 14.2, 0.01], ["Re", 0.35, 2, 11, 2.45, 2.73, 14.6, -0.04], ["Re", 1.67, 2, 12, 2.62, 2.75, 14.5, -0.04], ["Re", 3.02, 2, 12, 2.64, 2.76, 14.8, 0.0], ["Re", 2.95, 2, 12, 2.73, 2.78, 15.2, 0.0], ["Re", 4.69, 2, 12, 2.67, 2.74, 14.6, -0.01], ["Re", "bulk", null, 12, 2.74, 2.75, 14.7, 0.0]]}, "r²SCAN_other_forms": [{"repeat_in_coincidence_cells": 1, "boundary_energy_J_m2": 1.434, "excess_volume_A3_per_A2": 0.2}, {"repeat_in_coincidence_cells": 1, "boundary_energy_J_m2": 1.527, "excess_volume_A3_per_A2": 0.11}], "r²SCAN_structure": {"about": "The relaxed bicrystal, in Cartesian Å. One boundary lies at z = 12.15, and the other at about 0.", "cell": [[2.758, 0.0, 0.0], [0.0, 14.213, 0.0], [0.0, 0.0, 24.301]], "atoms": ["Re 0.00 7.06 0.35", "Re 0.00 12.12 0.68", "Re 1.38 9.73 0.76", "Re 1.38 3.16 1.48", "Re 0.00 0.89 1.67", "Re 1.38 5.74 2.25", "Re 0.00 8.16 2.54", "Re 1.38 13.11 2.95", "Re 0.00 10.75 3.02", "Re 0.00 3.96 3.81", "Re 1.38 1.60 3.85", "Re 0.00 6.53 4.62", "Re 1.38 8.97 4.69", "Re 1.38 11.58 5.25", "Re 0.00 13.94 5.26", "Re 0.00 2.38 6.07", "Re 1.38 4.72 6.08", "Re 1.38 7.38 6.89", "Re 0.00 9.74 6.90", "Re 0.00 12.35 7.47", "Re 1.38 0.57 7.53", "Re 0.00 5.51 8.30", "Re 1.38 3.14 8.34", "Re 1.38 10.57 9.14", "Re 0.00 8.21 9.20", "Re 1.38 13.16 9.61", "Re 0.00 1.37 9.90", "Re 1.38 6.21 10.48", "Re 0.00 3.94 10.67", "Re 0.00 11.59 11.39", "Re 1.38 9.20 11.47", "Re 1.38 0.05 11.80", "Re 0.00 7.16 12.50", "Re 0.00 2.09 12.83", "Re 1.38 4.49 12.91", "Re 1.38 11.05 13.63", "Re 0.00 13.32 13.82", "Re 1.38 8.48 14.40", "Re 0.00 6.06 14.69", "Re 1.38 1.11 15.10", "Re 0.00 3.46 15.17", "Re 0.00 10.25 15.96", "Re 1.38 12.62 16.00", "Re 0.00 7.68 16.77", "Re 1.38 5.24 16.84", "Re 1.38 2.63 17.40", "Re 0.00 0.27 17.41", "Re 0.00 11.83 18.22", "Re 1.38 9.49 18.23", "Re 1.38 6.83 19.04", "Re 0.00 4.47 19.05", "Re 0.00 1.87 19.62", "Re 1.38 13.64 19.68", "Re 0.00 8.70 20.46", "Re 1.38 11.07 20.49", "Re 1.38 3.65 21.29", "Re 0.00 6.00 21.35", "Re 1.38 1.05 21.76", "Re 0.00 12.84 22.05", "Re 1.38 8.00 22.63", "Re 0.00 10.27 22.83", "Re 0.00 2.62 23.54", "Re 1.38 5.01 23.62", "Re 1.38 14.16 23.95"]}, "run_times": ["search for the boundary's low forms, on the learned potential NEP89 (in LAMMPS) and the learned potential PET-MAD, 2 runs: 381 to 441 s each on 16 vCPUs (AMD EPYC).", "r²SCAN relaxation of the bulk, in our DFT code (2 atoms): 26 s on 16 vCPUs (AMD EPYC).", "r²SCAN relaxation of one form of the boundary, with single points of it and of the perfect crystal, in our DFT code, 3 runs (64 to 68 atoms): 166 to 490 s each on 16 vCPUs (AMD EPYC, Intel Xeon).", "r²SCAN single points of the bicrystal and the perfect crystal, in our DFT code, 3 runs (64 to 68 atoms): 1,411 to 1,617 s each on 16 vCPUs (AMD EPYC, Intel Xeon).", "search for the weakest cut, on the learned potential PET-MAD (64 atoms): 92 s on 16 vCPUs (Intel Xeon).", "r²SCAN relaxation and single point of the cleaved cell, in our DFT code, 3 runs (38 to 64 atoms): 601 to 910 s each on 16 vCPUs (AMD EPYC, Intel Xeon).", "PBEsol relaxation of the bulk, in our DFT code (2 atoms): 17 s on 16 vCPUs (AMD EPYC).", "PBEsol single points of the bicrystal and the perfect crystal, in our DFT code (32 atoms): 361 s on 16 vCPUs (Intel Xeon).", "PBEsol single point of the cleaved cell, in our DFT code (64 atoms): 387 s on 16 vCPUs (Intel Xeon).", "RPBE relaxation of the bulk, in our DFT code (2 atoms): 18 s on 16 vCPUs (AMD EPYC).", "RPBE single points of the bicrystal and the perfect crystal, in our DFT code (64 atoms): 199 s on 16 vCPUs (AMD EPYC).", "RPBE single point of the cleaved cell, in our DFT code (64 atoms): 666 s on 16 vCPUs (Intel Xeon).", "search for the perfect crystal's weakest flat cut, on the learned potential PET-MAD (38 atoms): 22 s on 8 vCPUs (Intel Xeon)."]}